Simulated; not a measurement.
{"formula": "SrCoGe2O6", "space_group": "C2/c", "property": "relaxed structure and formation energy", "method": {"name": "r²SCAN+U (U = 2.3 eV on Co)", "program": "dft", "known_error": "On oxides and halides with a U in our tests, it missed measured formation enthalpies by 0.03 eV per atom and volumes by 1% on average."}, "notes": ["A learned potential took the relaxation's first steps, and DFT finished it. No distortion of lower symmetry was looked for, except any that an order of spins or orbitals brings, so the crystal may be unstable against one.", "The hull is built from a list of measured and predicted phases of these elements, in the same method. Most of those were relaxed by a learned potential and then loosely by DFT, which in a few left the potential's cell as it was.", "The energies of the metals with a U, and of O₂, F₂ and Cl₂, each have a shift that is fitted to measured formation enthalpies.", "A label such as O1 counts that element's sites, in the structure's order.", "Our list of phases has no other structure of this formula, so none was compared.", "Its gap is called direct or indirect in the zone of the magnetic cell, which is twice as large as the crystal's primitive cell and folds its bands.", "In our tests on oxides, the gap in r²SCAN with a U missed measured ones by 0.5 eV on average, and was about as often too wide as too narrow.", "r²SCAN+U can choose the wrong magnetic order, or give one to a crystal that really has none."], "caution": "Some of these results are doubtful; see the notes after them.", "structure": {"cell": {"a": 10.262, "b": 9.272, "c": 5.501, "beta": 105.54}, "sites": [["Sr", "4e", 0, 0.1945, 0.25], ["Co", "4e", 0, 0.5918, 0.25], ["Ge", "8f", 0.2188, 0.0962, 0.7889], ["O", "8f", 0.107, 0.4161, 0.1326], ["O", "8f", 0.1451, 0.0201, 0.0204], ["O", "8f", 0.1445, 0.2598, 0.6897]], "relaxed_in": "r²SCAN+U (U = 2.3 eV on Co)", "before_relaxation": {"source": "a calculated one from the Materials Cloud three-dimensional crystals database, as copied in the data set Massive Atomic Diversity", "space_group": "C2/c", "cell": {"a": 10.371, "b": 9.168, "c": 5.4, "beta": 106.25}, "sites": [["Sr", "4e", 0, 0.1941, 0.25], ["Co", "4e", 0, 0.5831, 0.25], ["Ge", "8f", 0.2189, 0.0998, 0.801], ["O", "8f", 0.1069, 0.4154, 0.1295], ["O", "8f", 0.1424, 0.0199, 0.0281], ["O", "8f", 0.1444, 0.2664, 0.6959]]}}, "values": {"formation_energy_eV_per_atom": -2.155, "energy_above_hull_meV_per_atom": 0, "band_gap_eV": 2.77, "gap_is_direct": true, "least_direct_gap_eV": 2.77, "density_g_per_cm3": 5.11, "volume_Å3_per_atom": 12.61, "magnetic_order": "antiferromagnetic", "kind_of_order_is_decided_in_this_method": true, "net_moment_μB_per_formula_unit": 0.0, "dimensions_of_bonding": 3, "is_polar": false, "nearest_neighbours_Å": {"Ge–O": 1.72, "Co–O": 2.1, "Sr–O": 2.49}, "neighbours": {"Sr": "8 O at 2.49 to 2.73 Å", "Co": "6 O (2 at 2.10, 2 at 2.11 and 2 at 2.16 Å) [CoO₆ octahedron, angles 81 to 99°]", "Ge": "4 O at 1.72 to 1.82 Å [GeO₄ tetrahedron, angles 100 to 119°]", "O1": "1 Ge at 1.73 Å, 2 Co at 2.10 and 2.16 Å and 1 Sr at 2.49 Å", "O2": "2 Ge at 1.79 and 1.82 Å (130° apart) and 2 Sr at 2.68 and 2.73 Å", "O3": "1 Ge at 1.72 Å, 1 Co at 2.11 Å (Ge–O–Co 143°) and 1 Sr at 2.55 Å"}, "shortest_distances_of_other_pairs_Å": {"Co–Co": 3.23, "Ge–Ge": 3.28, "Co–Ge": 3.29, "Sr–Ge": 3.33, "Sr–Co": 3.39}, "lowest_mixture_of_other_formulas": [{"formula": "SrGeO3", "space_group": "P-1", "share_of_atoms": 0.417, "formation_energy_eV_per_atom": -2.61, "structure_is_from": "the Materials Project"}, {"formula": "Co2GeO4", "space_group": "Fd-3m", "share_of_atoms": 0.35, "formation_energy_eV_per_atom": -1.586, "structure_is_from": "the Materials Project"}, {"formula": "SrGe4O9", "space_group": "P321", "share_of_atoms": 0.233, "formation_energy_eV_per_atom": -2.171, "structure_is_from": "the Materials Project"}], "energy_above_that_mixture_meV_per_atom": -5}, "notes_on_the_results": {"notes": ["One compound that might be among its lowest competing phases, Co₂₉Ge₁₃O₅₆ (from the Materials Project, space group R3, with 98 atoms in its primitive cell), went uncalculated, so the energy above the hull may be too low.", "The formation energy is relative to fcc Sr (ferromagnetic in r²SCAN+U, unlike the real metal; the moments lower it by about 8 meV per atom), Co's fitted energy, diamond Ge and O₂'s fitted energy.", "Occupations of the d shells' natural orbitals, out of 1 for each spin, with U = 2.3 eV on Co: Co, majority 1.00 × 3, 0.99 × 2 and minority 0.99 × 2, 0.11, 0.10, 0.03.", "The electrons with a U may settle in several states, and this is the lowest that a search found in this cell."]}, "run_times": {"relaxation_and_ground_state": ["r²SCAN+U single point, 9 runs (20 atoms): from 6 s (40 k-points, light settings) to 48 s (36 k-points, spin-polarised) on 4 vCPUs (AMD EPYC), summing to 4.3 min.", "r²SCAN+U single point, 13 runs (spin-polarised): from 9 s (40 atoms, 20 k-points, light settings) to 73 s (40 atoms, 80 k-points) on 16 vCPUs, summing to 4.5 min.", "r²SCAN+U search for the lowest filling of the orbitals, 3 runs (spin-polarised, light settings): from 47 s (40 atoms, 6 k-points) to 4.3 min (20 atoms, 12 k-points) on 4 vCPUs (AMD EPYC), summing to 8.4 min.", "r²SCAN+U relaxation, 2 runs (20 atoms, spin-polarised): 45 s (36 k-points, 7 steps) and 57 s (40 k-points, 8 steps) on 16 vCPUs (AMD EPYC).", "r²SCAN+U single point with band energies, 2 runs (40 atoms, 80 k-points, spin-polarised): 65 s (bands at 21 k-points) and 89 s (bands at 59 k-points) on 16 vCPUs (AMD EPYC).", "Together these used 3.2 vCPU-hours."]}}